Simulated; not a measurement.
{"formula": "Sc2CoZn", "space_group": "Fm-3m", "property": "orbital make-up of the electronic states", "method": {"name": "r²SCAN, with Löwdin's projections of the states", "program": "our DFT code", "known_error": "In our tests on 61 crystals, our DFT code and VASP agreed within 0.05 eV on a centre and 1 point on a share nine times in ten, but another choice of orbitals often changes a share by 10 to 60% of itself, and typically moves a centre by 0.1 eV, or by 0.3 for an early metal's d and 0.7 for a metal's p."}, "notes": ["Our DFT code projects the states on free atoms' orbitals, made orthogonal by Löwdin's method, and our own script averages over energy, so counts and shares are approximate.", "A shell's centre is the mean energy of the middle 80% of its filled states, over all its element's atoms, and its marks are the means around their 10% and 90% points. Its count includes its share of the bonds, so a formally empty shell has one too.", "In our tests against measurement (in arXiv:1505.05245 and arXiv:2007.11150), r²SCAN put the d states of Zn and Cd 1.6 to 3.2 eV too high.", "Energies are from the Fermi level, and states are counted down to −12 eV, or −17 for Sc 3d and Zn 3d. A shell may have gaps between its marks, so its centre is a mean and needn't be a level. Weight in a distant band can pull a mark far out, and the centre too.", "Densities of states are of both spins, and are converged to about 5%, except beside narrow peaks and in dips. Those at the Fermi level are averaged over about 0.1 eV, so beside a steep edge they take in its tail.", "The rest of the states lies in shells that aren't named, such as most elements' outer s, or in no orbital, as between the atoms. Most metals' empty p shells aren't projected on, so their neighbours' counts and shares take in part of that weight.", "The d shell of Sc is wide enough to take in part of the neighbours' states, so its weight in the filled states and at the Fermi level can be too high.", "The remaining notes are on the crystal's structure and ground state.", "r²SCAN puts the magnetic metals Cr, Fe and Co too low in energy beside many of their compounds, so one that has been made can seem unstable, most of all where that element is among its competing phases.", "r²SCAN can give a metal moments that are too large, or that the real one lacks, and can choose the wrong order."], "values": {"filled_shells": {"Sc 3d": {"electrons_per_atom": 2.1, "centre_eV": -1.57, "lower_mark_eV": -4.0, "upper_mark_eV": -0.3}, "Co 3d": {"electrons_per_atom": 7.8, "centre_eV": -1.97, "lower_mark_eV": -3.0, "upper_mark_eV": -1.0}, "Zn 3d": {"electrons_per_atom": 9.9, "centre_eV": -7.25, "lower_mark_eV": -7.3, "upper_mark_eV": -7.2}}, "states_at_the_fermi_level_per_eV_per_atom": 0.53, "mean_states_per_eV_per_atom_in_ranges_from_the_fermi_level": {"−1.5 to 0 eV": 1.04, "−0.3 to 0 eV": 0.58, "0 to 0.3 eV": 0.51, "0 to 1.5 eV": 0.62}, "shares_at_the_fermi_level_percent": {"Sc 3d": 62, "Co 3d": 11, "Zn 3d": 1, "the rest": 27}, "states_at_the_fermi_level_per_eV_per_atom_of_its_element": {"Sc 3d": 0.65, "Co 3d": 0.22, "Zn 3d": 0.016}}, "structure": {"cell": {"a": 6.495}, "sites": [["Sc", "8c", 0.25, 0.25, 0.25], ["Co", "4a", 0, 0, 0], ["Zn", "4b", 0.5, 0.5, 0.5]], "relaxed_in": "r²SCAN", "starting_structure": "a calculated one from the Alexandria database"}, "ground_state": {"method": "r²SCAN", "program": "our DFT code", "energy_above_hull_meV_per_atom": 48, "magnetic_order": "ferromagnetic"}, "notes_on_the_results": {"notes": ["Within 1.5 eV of the Fermi level the density of states, per eV and atom and averaged over about 0.1 eV, is highest (2.09) at −1.30 eV. It stays above half of that from −1.53 to −1.02 eV, which reaches beyond those 1.5 eV. Within 1.5 eV of the Fermi level it is lowest (0.50) at +0.85 eV.", "The remaining notes are on the crystal's structure and ground state.", "The crystal lies 48 meV per atom above another structure of this formula, one from Alexandria in space group P4/mmm."]}, "run_times": {"this_property": ["Our DFT code, r²SCAN single point with density of states (4 atoms, 10×10×10 k-mesh, 18×18×18 k-mesh for the density of states, spin-polarised): 33 s on 4 vCPUs (Intel Xeon)."]}}